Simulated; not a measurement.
{"formula": "C18H14N4O2", "space_group": "P-1", "property": "refractive index and optical absorption", "method": {"name": "r²SCAN+rVV10 by independent particles, moved to HSE06's gap, without excitons, local fields, phonons or spin–orbit coupling", "program": "dft", "known_error": "In our tests on three crystals of molecules or rare-gas atoms the refractive index was 6 to 9% too high, partly because their relaxed cells are denser than the measured ones."}, "notes": ["Local fields, which are strong in a molecule or a molecular ion, would lower the index most along its bonds, and can halve the birefringence, though they hardly changed a carbonate's.", "The onsets rest on HSE06's gap, which is too narrow in such crystals, and leave out excitons, which lower a real edge and so take back much of that error, or reverse it. In our two tests, that gap lay 0.3 and 0.4 eV above the measured edge of absorption.", "Coordinates of k are in the reciprocal axes of the conventional cell.", "The remaining notes are on the crystal's structure and ground state.", "In a crystal of molecules, the gap in r²SCAN+rVV10 was typically 35 to 45% narrower than by G₀W₀ in our tests."], "structure": {"cell": {"a": 5.709, "b": 7.596, "c": 8.685, "alpha": 81.65, "beta": 75.22, "gamma": 72.13}, "sites": [["C", "2i", 0.0266, 0.4345, 0.3533], ["C", "2i", 0.0438, 0.3571, 0.2013], ["C", "2i", 0.2105, 0.4698, 0.5629], ["C", "2i", 0.2384, 0.4037, 0.4168], ["C", "2i", 0.2498, 0.1498, 0.9039], ["C", "2i", 0.2923, 0.8044, 0.255], ["C", "2i", 0.3575, 0.2712, 0.9492], ["C", "2i", 0.3866, 0.0462, 0.7748], ["C", "2i", 0.3783, 0.933, 0.3059], ["H", "2i", 0.066, 0.1391, 0.9693], ["H", "2i", 0.1121, 0.7807, 0.3159], ["H", "2i", 0.2649, 1.0128, 0.4066], ["H", "2i", 0.3082, 0.9489, 0.7398], ["H", "2i", 0.3435, 0.4602, 0.1005], ["H", "2i", 0.3717, 0.4465, 0.6146], ["H", "2i", 0.4243, 0.3297, 0.3523], ["O", "2i", 0.1157, 0.714, 0.8116], ["N", "2i", 0.2514, 0.3696, 0.0851], ["N", "2i", 0.421, 0.702, 0.1315]], "relaxed_in": "r²SCAN+rVV10", "starting_structure": "a measured one from the Crystallography Open Database"}, "values": {"refractive_index_at_long_wavelengths": 1.86, "electronic_permittivity": 3.46, "refractive_index_at_589_nm": 1.93, "refractive_index_at_589_nm_by_polarisation": {"at 46° from b": 1.59, "at 21° from a": 1.97, "at 39° from c": 2.18}, "birefringence_at_long_wavelengths": 0.511, "birefringence_at_589_nm": 0.597, "abbe_number": 16, "onset_of_direct_absorption_at_1_per_μm_eV": 3.9, "onset_above_band_gap_eV": 0.07, "onset_of_direct_absorption_at_10_per_μm_eV": 3.97, "direct_absorption_at_589_nm_per_μm": 0, "efficiency_of_an_ideal_solar_cell_0.5_μm_thick_by_direct_absorption_percent": 0.1}, "ground_state": {"method": "r²SCAN+rVV10", "program": "dft", "energy_above_hull_meV_per_atom": 193, "magnetic_order": "none"}, "notes_on_the_results": {"notes": ["Every transition is moved up by 0.74 eV, which makes the least direct gap 3.88 eV, as in HSE06. The band gap in HSE06 is 3.82 eV, and without phonons nothing is absorbed between the two.", "The transition across r²SCAN+rVV10's least direct gap, at the zone-boundary point k = (0.5, 0, 0.5), is forbidden or nearly so: its Kane energy 2|p|²/m is under 0.01 eV. The first transition at that point whose mean Kane energy is 1 eV or more lies 0.03 eV higher. But absorption is strong just above that gap, so the transition across the least direct gap doesn't describe the edge.", "Some polarisation reaches 1 per μm at 3.89 eV, and at 4.05 eV all of them do, a spread of 0.16 eV. The first polarisation lies at 29° from c and the last at 22° from b, 86° apart.", "Up to 11 eV, the mean ε₂, smoothed by 0.1 eV, has peaks of 3.7 at 4.1 eV, 4.2 at 5.0 eV and 4.0 at 6.3 eV.", "The remaining notes are on the crystal's structure and ground state.", "Its volume ends 7% smaller than in the measured structure from which it began. The calculation leaves out thermal and zero-point expansion."]}, "run_times": {"this_property": ["HSE06 single point with band energies (38 atoms, 18 k-points, bands at 6 k-points): 19 s on 16 vCPUs (AMD EPYC).", "r²SCAN+rVV10 single point with independent-particle optics (38 atoms, 60 k-points, 147 bands, k·p interpolation between the k-points): 32 s on 16 vCPUs (AMD EPYC).", "r²SCAN+rVV10 single point with independent-particle optics (38 atoms, 60 k-points, 1 k-point for the optics, 53 empty bands): 14 s on 16 vCPUs (AMD EPYC).", "Together these used 17 vCPU-minutes."]}}